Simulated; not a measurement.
{"formula": "TiFe6Si6", "space_group": "P6/mmm", "property": "magnetic moments under pressure", "method": {"name": "r²SCAN, from cells of slightly less and more volume with the shape and atoms relaxed, at 0 K", "program": "dft", "known_error": "In our tests of r²SCAN on three strongly magnetic metals, the net moment's fall with pressure was within 12% of the measured one in two of them, but three times too small in YFe₂, and in 29 crystals whose d ln m/d ln V was 1 or more, another meta-GGA found no magnetic order in half, and typically differed by a factor of two in the rest."}, "notes": ["The remaining notes are on the crystal's structure and ground state.", "r²SCAN puts the magnetic metals Cr, Fe and Co too low in energy beside many of their compounds, so one that has been made can seem unstable, most of all where that element is among its competing phases.", "r²SCAN can give a metal moments that are too large, or that the real one lacks, and can choose the wrong order."], "caution": "The crystal's structure or ground state is in some doubt; see the notes after the results.", "values": {"log_moment_slope_with_log_volume": 1.2, "hydrostatic_bulk_modulus_GPa": 168}, "structure": {"cell": {"a": 4.856, "c": 7.79}, "sites": [["Ti", "1a", 0, 0, 0], ["Fe", "6i", 0.5, 0, 0.2501], ["Si", "2c", "1/3", "2/3", 0], ["Si", "2d", "1/3", "2/3", 0.5], ["Si", "2e", 0, 0, 0.3419]], "relaxed_in": "r²SCAN", "starting_structure": "a guess, made by putting other elements into a known structure and scaling its cell"}, "ground_state": {"method": "r²SCAN", "program": "dft", "energy_above_hull_meV_per_atom": 18, "magnetic_order": "ferrimagnetic", "kind_of_order_is_decided_in_this_method": false}, "notes_on_the_results": {"notes": ["With 2% less and more volume (steps of 0.02 in ln V), and the shape and atoms relaxed, in the same magnetic order, the pressure changes by +3.49 and −3.24 GPa, which is a bulk modulus of 168 GPa. Each 1% of volume changes a by 0.37% and c by 0.27%.", "The integral of the spin density's size, which is 1.17 μB per atom, changes by −2.56% when squeezed and by +2.25% when stretched, so d ln m/d ln V is 1.20. The net moment changes by −0.014 and +0.001 μB per formula unit.", "The remaining notes are on the crystal's structure and ground state.", "The magnetic order is undecided, since the lowest states are too close to rank with confidence.", "In its magnetic order, a distortion shifts atoms by up to 0.03 Å, which is averaged out in the structure that is given."]}, "run_times": {"this_property": ["r²SCAN relaxation in a fixed cell, 5 runs (13 atoms, 700 k-points, spin-polarised): from 24 s (1 step) to 59 s (4 steps) on 16 vCPUs (Intel Xeon), summing to 3.4 min."]}}